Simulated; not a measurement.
{"property": "XPS core-level shifts at a defect", "host": "bulk 2H-MoS₂", "formula": "MoS2", "space_group": "P6_3/mmc", "defect": "Cl on a site of S next to Nb on a site of Mo", "symbol": "Cl_S–Nb_Mo(0)", "charge": 0, "series": ["Core-level shifts of Cl in bulk 2H-MoS₂", "Core-level shifts of Nb in bulk 2H-MoS₂", "Core-level shifts of the host's atoms around a guest on a site of S next to Nb on a site of Mo in bulk 2H-MoS₂"], "method": "Every value is calculated by DFT, and not measured, in the plane-wave PAW program VASP 6.6.1. The cell has 120 sites, on the measured lattice (Physical Review B 65, 0921051, 2002), with one mean-value k-point, a cutoff of 320 eV and the PAW files Cl_GW, Mo_sv, Nb_sv and S_GW. The start is the lowest state of this charge in an earlier search of many sites, shapes and spins, in r²SCAN and HSE06. Its relaxation is in the meta-GGA r²SCAN, as a closed shell. That state's bonds, charges and core levels are used to choose at most three atoms, within 5.5 Å of the defect. On that structure, r²SCAN, the screened hybrid HSE06 and the GGA PBEsol give each one's binding energy as the difference of two total energies (ΔSCF), without and with a whole core hole. Its electron leaves the cell, the valence electrons relax, and the atoms and the other core electrons are held. The hole has no spin, and there is no spin–orbit coupling. Such an energy holds a constant of the PAW file, so only its shift is given, from a reference in the same supercell. Our own code aligns each cell with the perfect one by its far atoms' core levels, and takes out the potential of a charged defect's images, as Kumagai and Oba's point charges (Phys. Rev. B 89, 195205) in the crystal's calculated static permittivity. Bader charges are from critic2, with the smooth valence density summed in the whole density's basins, so they can differ from all-electron ones. The warm-ups start from neutral atoms' density, which in a charged cell draws a harmless warning from VASP's mixer (BRMIX).", "definitions": "A positive shift is to a higher binding energy. It's that between two peaks of one sample, with one Fermi level, in the limit of few defects. A defect that moves the Fermi level also moves all the peaks together, which isn't counted. A charged defect's own potential is counted, with no screening by free carriers or by a nearby defect of the other sign. The initial-state part is from the Kohn–Sham core level in the ground state, and the screening part is the rest, which is negative where the electrons screen the hole better than at the reference. The final state is the one that an SCF with a closed shell reached, and there are no satellites, widths or intensities. Few atoms lie beside a dilute defect, so a shift doesn't show that its peak could be seen. A small v is a vacancy.", "lab_check": "This method missed its lab check, whose mark was a mean miss of 25%. On 36 shifts of a host's atom with one or two known bonds changed, r²SCAN's mean miss was 0.63 eV, or 56% of the measured shifts' mean size (59% in HSE06 and 52% in PBEsol). Of the 34 that were measured at 0.3 eV or more, it gave 33 the right sign and 1 almost no shift, but it gave the smaller shift of Si–H in silicon the wrong sign. All are lines of O, C, Si, Ge or As, so no metal's line was checked, and none was measured at a lone defect in a bulk crystal. They are of the same bond at a surface, at an interface or in a film, where its strain, screening and charge differ. Our shift was too large in 13 of the 14 where our defect was charged (mostly O–H), and too small in 15 of the 22 where it was neutral. On 6 shifts between two forms of a guest, mostly in heavily doped or implanted samples, r²SCAN's mean miss was 2.55 eV (89%), with every sign right. Most of that miss is from two shifts in SiO₂ between forms of opposite charge, which it made about 2.5 times too large.", "known_error": "In our tests in r²SCAN, a cell about twice as large moved 35 shifts at 16 charged defects by a mean 0.02 eV (1.5% of their mean size) and at most 0.08, and 12 shifts at 6 neutral ones by a mean 0.04 eV (6%) and at most 0.15, at a deep defect in silicon. A cutoff of 600 eV with harder PAW files for the light elements moved 20 shifts by a mean 0.01 eV (0.7%). Like atoms' core levels in the perfect cells differ by up to 0.04 eV, and mostly by under 0.01, so a shift of under 0.1 eV means little. Searching 61 defects again, with three times the random moves, found a lower state at 7 of their 183 stable charges (4%).", "notes": ["In our test on one pair of gas molecules, the frozen core of this PAW file for Mo made the Mo 3d shift 7% larger than all-electron ΔSCF's in PySCF."], "lines": [{"line": "Cl 2p", "atom": "Cl1", "which": "the defect's own Cl", "neighbours_in_r²SCAN": "2 Mo at 2.47 Å, 1 Nb at 2.50 Å and 5 S at 3.17 to 3.19 Å", "Bader_charge_in_r²SCAN_e": -0.54, "against": "the line of Cl_S(+1) in the same crystal", "shift_eV": {"r²SCAN": -0.5, "HSE06": -0.52, "PBEsol": -0.49}, "agreement_between_methods": "The three methods agree on the sign. They span 0.03 eV, or 6% of their mean size.", "parts_in_r²SCAN_eV": {"initial_state": -0.58, "screening": 0.08}, "alignment_and_images_included_in_r²SCAN_eV": -0.25, "reference_sites_in_r²SCAN": [{"neighbours": "3 Mo at 2.47 Å and 1 S at 3.15 Å", "Bader_charge_e": -0.49}]}, {"line": "Nb 3d", "atom": "Nb2", "which": "the defect's own Nb", "neighbours_in_r²SCAN": "5 S at 2.43 to 2.44 Å and 1 Cl at 2.50 Å", "Bader_charge_in_r²SCAN_e": 1.63, "against": "the line of Nb_Mo(-1) in the same crystal", "shift_eV": {"r²SCAN": 0.65, "HSE06": 0.67, "PBEsol": 0.63}, "agreement_between_methods": "The three methods agree on the sign. They span 0.04 eV, or 6% of their mean size.", "parts_in_r²SCAN_eV": {"initial_state": 0.68, "screening": -0.03}, "alignment_and_images_included_in_r²SCAN_eV": 0.26, "reference_sites_in_r²SCAN": [{"neighbours": "6 S at 2.44 Å", "Bader_charge_e": 1.62}]}, {"line": "Mo 3d", "atom": "Mo9", "which": "the Mo whose bonds the defect changes most, or one of several such, which is on or near a site of its own, 2.5 Å from the nearest part of the defect", "neighbours_in_r²SCAN": "5 S at 2.39 to 2.40 Å and 1 Cl at 2.47 Å", "Bader_charge_in_r²SCAN_e": 1.22, "against": "the line of Mo in the perfect crystal", "shift_eV": {"r²SCAN": 0.1, "HSE06": 0.1, "PBEsol": 0.11}, "agreement_between_methods": "The three methods don't settle the sign, as at least one is within 0.1 eV of zero. They span 0.01 eV, or 10% of their mean size.", "parts_in_r²SCAN_eV": {"initial_state": 0.14, "screening": -0.04}, "alignment_and_images_included_in_r²SCAN_eV": 0.01, "reference_sites_in_r²SCAN": [{"neighbours": "6 S at 2.40 Å", "Bader_charge_e": 1.24}]}], "structure_in_r²SCAN": {"shape": "One Cl lies on a 3-fold site of S, with 2 Mo at 2.47 Å, 1 Nb at 2.50 Å and 5 S at 3.17 to 3.19 Å. One Nb lies on a 6-fold site of Mo, with 5 S at 2.43 to 2.44 Å and 1 Cl at 2.50 Å. Those two atoms are 2.50 Å apart.", "largest_force_eV_per_Å": 0.02, "triplet_above_the_closed_shell_at_this_structure_and_k_point_eV": 1.21, "nearest_and_most_shifted_atoms": {"columns": "atom, x, y and z (Å from the defect's middle), Bader charge (e), and initial-state shift (eV; Cl 2p, Mo 3d, Nb 3d and S 2p) from its own site in the perfect crystal, or for one of the defect's own atoms from its reference", "rows": ["Cl1 0.000 0.943 -0.823 -0.54 -0.58", "Nb2 0.000 -0.943 0.823 +1.63 +0.68", "S3 1.607 -1.850 2.401 -0.69 -0.27", "S4 -1.606 -1.852 2.401 -0.69 -0.27", "S5 0.000 0.950 2.356 -0.70 -0.22", "S6 1.623 -1.858 -0.746 -0.70 -0.28", "S7 -1.623 -1.860 -0.746 -0.70 -0.28", "Mo8 1.611 1.854 0.816 +1.22 +0.14", "Mo9 -1.610 1.853 0.816 +1.22 +0.14", "Mo10 1.596 -3.677 0.827 +1.23 -0.12", "Mo11 -1.595 -3.678 0.827 +1.23 -0.12", "S12 -1.596 3.678 -0.734 -0.63 +0.06", "S13 1.597 3.679 -0.734 -0.62 +0.06", "Mo14 -3.180 -0.910 0.829 +1.22 -0.08", "Mo15 3.181 -0.908 0.829 +1.22 -0.08", "S16 -3.185 0.915 -0.729 -0.63 +0.04"]}, "references": {"Cl_S(+1)": "One Cl lies on a 3-fold site of S, with 3 Mo at 2.47 Å and 1 S at 3.15 Å.", "Nb_Mo(-1)": "One Nb lies on a 6-fold site of Mo, with 6 S at 2.44 Å."}, "primitive_cell_Å": ["3.1690 0.0000 0.0000", "-1.5845 2.7444 0.0000", "0.0000 0.0000 12.3240"], "supercell_matrix": [[4, 0, 0], [0, -1, -1], [3, 5, 0]], "nearest_image_Å": 12.7}, "run_times": ["r²SCAN relaxation in VASP, with core levels and a triplet's single point, 3 runs (120 atoms): 335 to 859 s each on 16 vCPUs (AMD EPYC).", "r²SCAN relaxation of the perfect cell in VASP, with core levels (120 atoms): 196 s on 16 vCPUs (AMD EPYC).", "r²SCAN single point in VASP, and its Bader charges in critic2, 4 runs (120 atoms): 137 to 260 s each on 16 vCPUs (AMD EPYC, Intel Xeon).", "r²SCAN single points without a core hole and with each, in VASP, from a semilocal warm-up, 5 runs (120 atoms): 275 to 955 s each on 16 vCPUs (AMD EPYC, Intel Xeon).", "HSE06 single point without a core hole, in VASP, from a semilocal warm-up, 4 runs (120 atoms): 681 to 1,398 s each on 16 vCPUs (AMD EPYC).", "HSE06 single point with a core hole, in VASP, from a semilocal warm-up, 7 runs (120 atoms): 690 to 1,329 s each on 16 vCPUs (AMD EPYC).", "PBEsol single points without a core hole and with each, in VASP, from a semilocal warm-up, 5 runs (120 atoms): 154 to 436 s each on 16 vCPUs (AMD EPYC, Intel Xeon).", "PBEsol single point without a core hole, in VASP, from a semilocal warm-up (120 atoms): 152 s on 16 vCPUs (AMD EPYC)."]}